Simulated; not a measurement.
{"formula": "Ag2CuAsO4", "space_group": "P1", "property": "infrared spectrum", "method": {"name": "r²SCAN, from the harmonic vibrations at Γ and the Born charges", "program": "dft", "known_error": "In our tests of r²SCAN on 200 measured infrared and Raman lines of 41 crystals, half of the frequencies were within 1.6% and nine in ten within 7%, soft ones worst, but no intensity was compared with a measurement."}, "notes": ["By symmetry, the optical modes are 21A, seen in both Raman and infrared spectra.", "Only a few kinds of bond are examined in naming a mode's motion, so it may also stretch others.", "The lines are at their harmonic, transverse frequencies. Stability away from Γ wasn't calculated. Intensities are areas, averaged over directions and for a mole of the formula as it's written. A relative one has the largest as 100. Only the main shares of the kinetic energy are given.", "The remaining notes are on the crystal's structure and ground state.", "r²SCAN binds monovalent Cu in oxides too weakly against divalent Cu and the metal, by about 0.1 eV for each Cu atom in our test against measurement. So it makes Cu₂O unstable against CuO and Cu, though the real one is stable.", "r²SCAN puts Cu's and Ag's filled d levels too high, so such a compound's gap is typically 0.8 to 1.5 eV too narrow, and can close."], "caution": "Some of these results are doubtful; see the notes after them.", "values": {"infrared_active_lines": 21, "strongest_line_cm-1": 824, "its_intensity_km_per_mol": 497, "total_intensity_km_per_mol": 3304, "highest_polar_longitudinal_frequency_cm-1": 855, "lines": [{"frequency_cm-1": 64, "symmetry": "A", "relative_intensity": 0, "raman_active": true, "kinetic_energy": "Ag 90%"}, {"frequency_cm-1": 68, "symmetry": "A", "relative_intensity": 3, "raman_active": true, "kinetic_energy": "Ag 71%"}, {"frequency_cm-1": 78, "symmetry": "A", "relative_intensity": 6, "raman_active": true, "kinetic_energy": "Ag 67%"}, {"frequency_cm-1": 81, "symmetry": "A", "relative_intensity": 3, "raman_active": true, "kinetic_energy": "Ag 76%, O 19%"}, {"frequency_cm-1": 106, "symmetry": "A", "relative_intensity": 5, "raman_active": true, "kinetic_energy": "Cu 30%, Ag 30%, O 28%"}, {"frequency_cm-1": 120, "symmetry": "A", "relative_intensity": 10, "raman_active": true, "kinetic_energy": "Ag 33%, O 31%, Cu 25%"}, {"frequency_cm-1": 137, "symmetry": "A", "relative_intensity": 6, "raman_active": true, "kinetic_energy": "Cu 47%, As 21%, Ag 19%"}, {"frequency_cm-1": 150, "symmetry": "A", "relative_intensity": 12, "raman_active": true, "kinetic_energy": "Cu 34%, Ag 33%, O 19%"}, {"frequency_cm-1": 176, "symmetry": "A", "relative_intensity": 8, "raman_active": true, "kinetic_energy": "O 43%, Cu 36%"}, {"frequency_cm-1": 212, "symmetry": "A", "relative_intensity": 1, "raman_active": true, "kinetic_energy": "O 79%", "motion": "turns AsO₄ groups"}, {"frequency_cm-1": 231, "symmetry": "A", "relative_intensity": 5, "raman_active": true, "kinetic_energy": "O 70%, As 17%", "motion": "turns AsO₄ groups"}, {"frequency_cm-1": 292, "symmetry": "A", "relative_intensity": 14, "raman_active": true, "kinetic_energy": "O 68%, Cu 21%"}, {"frequency_cm-1": 329, "symmetry": "A", "relative_intensity": 23, "raman_active": true, "kinetic_energy": "O 94%", "motion": "bends AsO₄ groups"}, {"frequency_cm-1": 339, "symmetry": "A", "relative_intensity": 57, "raman_active": true, "kinetic_energy": "O 76%, As 22%", "motion": "bends AsO₄ groups"}, {"frequency_cm-1": 366, "symmetry": "A", "relative_intensity": 43, "raman_active": true, "kinetic_energy": "O 87%", "motion": "bends AsO₄ groups"}, {"frequency_cm-1": 390, "symmetry": "A", "relative_intensity": 33, "raman_active": true, "kinetic_energy": "O 66%, As 24%", "motion": "bends AsO₄ groups"}, {"frequency_cm-1": 472, "symmetry": "A", "relative_intensity": 66, "raman_active": true, "kinetic_energy": "O 85%", "motion": "bends AsO₄ groups"}, {"frequency_cm-1": 729, "symmetry": "A", "relative_intensity": 100, "raman_active": true, "kinetic_energy": "O 86%", "motion": "stretches As–O antisymmetrically"}, {"frequency_cm-1": 756, "symmetry": "A", "relative_intensity": 85, "raman_active": true, "kinetic_energy": "O 86%", "motion": "stretches As–O"}, {"frequency_cm-1": 766, "symmetry": "A", "relative_intensity": 88, "raman_active": true, "kinetic_energy": "O 82%, As 18%", "motion": "stretches As–O antisymmetrically"}, {"frequency_cm-1": 824, "symmetry": "A", "relative_intensity": 100, "raman_active": true, "kinetic_energy": "O 90%", "motion": "stretches As–O"}]}, "structure": {"cell": {"a": 4.998, "b": 5.058, "c": 5.294, "alpha": 63.7, "beta": 64.95, "gamma": 85.22}, "sites": [["Ag", "1a", 0, 0, 0], ["Ag", "1a", 0.1661, 0.7502, 0.5344], ["Cu", "1a", 0.3814, 0.6061, 0.9755], ["As", "1a", 0.7407, 0.3126, 0.4837], ["O", "1a", 0.0924, 0.2628, 0.2618], ["O", "1a", 0.5272, 0.9908, 0.6308], ["O", "1a", 0.6147, 0.5976, 0.2576], ["O", "1a", 0.753, 0.3794, 0.7667]], "relaxed_in": "r²SCAN", "starting_structure": "a calculated one from the Alexandria database"}, "ground_state": {"method": "r²SCAN", "program": "dft", "energy_above_hull_meV_per_atom": 71, "magnetic_order": "none"}, "notes_on_the_results": {"notes": ["The second strongest line, at 729 cm⁻¹, is 100% as strong as the strongest, so a small error could make them change places.", "The Born charges, as means over directions and each element's atoms, are 1.36 for Ag, 0.97 for Cu, 3.53 for As and −1.81 for O. A line's dipole needn't follow from the mean Born charges, since their principal values run from 1.09 to 1.63 for Ag, from 0.47 to 1.79 for Cu and from −2.87 to −1.01 for O."]}, "run_times": {"this_property": ["r²SCAN DFPT Γ-point phonons, permittivity and Born charges with their ground state (8 atoms, 216 k-points, further k-points of its own for the field's response): 1.9 min on 16 vCPUs (AMD EPYC)."]}}